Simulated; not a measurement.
{"formula": "Y3AuZn8", "space_group": "R3m", "property": "relaxed structure and formation energy", "method": {"name": "r²SCAN", "program": "dft", "known_error": "On alloys and other crystals with few anions or none in our tests, it missed measured formation enthalpies by 0.05 eV per atom and volumes by 1.5% on average. Its competing phases and elements may have used any of our builds. Put on one zero, their energies agreed within 0.13 meV per atom in nine of ten, but about one magnetic run in fifty ended in another state."}, "notes": ["A learned potential took the relaxation's first steps, and DFT finished it. No distortion of lower symmetry was looked for, except any that an order of spins or orbitals brings, so the crystal may be unstable against one.", "The values with spin–orbit coupling rest on a further run, with no atom moved. All the others leave it out.", "The hull is built from a list of measured and predicted phases of these elements, in the same method. Most of those were relaxed by a learned potential and then loosely by DFT, which in a few left the potential's cell as it was.", "In our tests the cohesive energies of 22 transition metals missed by 0.4 eV per atom on average, and a compound carries its elements' errors in proportion.", "The states at the Fermi level are averaged over about 0.1 eV.", "A label such as Y1 counts that element's sites, in the structure's order.", "The formation energy is relative to hcp Y (ferromagnetic in r²SCAN, unlike the real metal; the moments lower that metal by about 40 meV per Y atom), fcc Au and hcp Zn.", "Our list of phases has no other structure of this formula, so none was compared."], "values": {"formation_energy_eV_per_atom": -0.366, "energy_above_hull_meV_per_atom": 111, "cohesive_energy_eV_per_atom": 2.66, "band_gap_eV": 0.0, "states_at_fermi_level_per_eV_per_atom": 0.43, "unenhanced_sommerfeld_coefficient_mJ_per_K2_per_mol_of_atoms": 1.02, "density_g_per_cm3": 7.64, "volume_Å3_per_atom": 17.87, "magnetic_order": "none", "formation_energy_with_spin_orbit_eV_per_atom": -0.368, "band_gap_with_spin_orbit_eV": 0.0, "states_at_fermi_level_with_spin_orbit_per_eV_per_atom": 0.43, "dimensions_of_bonding": 3, "is_polar": true, "nearest_neighbours_Å": {"Zn–Zn": 2.63, "Y–Zn": 3.02, "Au–Zn": 3.1}, "neighbours": {"Y1": "12 Zn (3 at 3.04, 3 at 3.09 and 6 at 3.18 Å), 3 Au at 3.21 Å and 1 Y at 3.37 Å", "Y2": "12 Zn (6 at 3.10, 3 at 3.12 and 3 at 3.20 Å) and 4 Y (3 at 3.35 and 1 at 3.37 Å)", "Y3": "12 Zn (6 at 3.02, 3 at 3.15 and 3 at 3.35 Å), 1 Au at 3.11 Å and 3 Y at 3.35 Å", "Au": "12 Zn (3 at 3.10 and 9 at 3.13 Å) and 4 Y (1 at 3.11 and 3 at 3.21 Å)", "Zn1": "6 Zn (3 at 2.66 and 3 at 2.69 Å), 3 Y at 3.09 Å and 3 Au at 3.10 Å [icosahedron]", "Zn2": "6 Zn (3 at 2.67 and 3 at 2.72 Å) and 6 Y (3 at 3.12 and 3 at 3.15 Å) [icosahedron]", "Zn3": "6 Zn at 2.63 to 2.72 Å, 5 Y (2 at 3.10, 2 at 3.18 and 1 at 3.35 Å) and 1 Au at 3.13 Å [icosahedron]", "Zn4": "6 Zn (4 at 2.65, 1 at 2.66 and 1 at 2.67 Å), 4 Y (2 at 3.02, 1 at 3.04 and 1 at 3.20 Å) and 2 Au at 3.13 Å [icosahedron]"}, "lowest_mixture_of_other_formulas": [{"formula": "Y3Zn11", "space_group": "Immm", "share_of_atoms": 0.583, "formation_energy_eV_per_atom": -0.381, "structure_is_from": "the Materials Project"}, {"formula": "YAuZn", "space_group": "Pnma", "share_of_atoms": 0.25, "formation_energy_eV_per_atom": -0.749, "structure_is_by_analogy": true}, {"formula": "YZn3", "space_group": "Pnma", "share_of_atoms": 0.167, "formation_energy_eV_per_atom": -0.407, "structure_is_from": "the Materials Project"}], "energy_above_that_mixture_meV_per_atom": 111}, "structure": {"cell": {"a": 5.3, "c": 26.444}, "sites": [["Y", "3a", 0, 0, 0], ["Y", "3a", 0, 0, 0.1274], ["Y", "3a", 0, 0, 0.5125], ["Au", "3a", 0, 0, 0.63], ["Zn", "3a", 0, 0, 0.3161], ["Zn", "3a", 0, 0, 0.8178], ["Zn", "9b", 0.1654, 0.8346, 0.3998], ["Zn", "9b", 0.1666, 0.8334, 0.9005]], "relaxed_in": "r²SCAN", "before_relaxation": {"source": "a calculated one from the Alexandria database", "space_group": "R3m", "cell": {"a": 5.374, "c": 26.541}, "sites": [["Y", "3a", 0, 0, 0], ["Y", "3a", 0, 0, 0.1267], ["Y", "3a", 0, 0, 0.5124], ["Au", "3a", 0, 0, 0.6317], ["Zn", "3a", 0, 0, 0.3163], ["Zn", "3a", 0, 0, 0.8167], ["Zn", "9b", 0.1657, 0.8343, 0.3996], ["Zn", "9b", 0.1663, 0.8337, 0.8998]]}}, "notes_on_the_results": {"notes": ["No lower state came from starting with parallel or opposed spins."]}, "run_times": {"relaxation_and_ground_state": ["The learned potential PET-MAD, first guess at the structure, which DFT may not use (12 atoms): 14 s on 4 vCPUs (AMD EPYC).", "r²SCAN single point, 8 runs (12 atoms): from 19 s (196 k-points, light settings) to 42 s (500 k-points) on 4 vCPUs (Intel Xeon), summing to 4.2 min.", "r²SCAN single point, 4 runs (24 atoms, spin-polarised, light settings): from 33 s (98 k-points) to 81 s (100 k-points) on 16 vCPUs (Intel Xeon), summing to 3.8 min.", "r²SCAN relaxation (12 atoms, 196 k-points, 5 steps): 20 s on 16 vCPUs (Intel Xeon).", "r²SCAN single point with band energies (12 atoms, 256 k-points, bands at 150 k-points): 24 s on 16 vCPUs (Intel Xeon).", "r²SCAN single point with density of states (12 atoms, 108 k-points, 864-point k-mesh for the density of states): 20 s on 16 vCPUs (Intel Xeon).", "r²SCAN+SOC single point with density of states (12 atoms, 108 k-points, 864-point k-mesh for the density of states): 77 s on 16 vCPUs (Intel Xeon).", "Together these used 1.9 vCPU-hours."]}}